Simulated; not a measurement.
{"property": "adsorption energy beyond DFT", "adsorbate": "OH", "adsorbate_name": "hydroxyl radical", "adsorbate_formula": "HO", "surface": "bare θ-TaN(0001), ending in Ta", "series": ["Adsorption of OHx on bare θ-TaN(0001), ending in Ta, changing the number of H", "Adsorption of the radicals CH3, NH2, OH and F on bare θ-TaN(0001), ending in Ta, changing the element", "Adsorption of OH on the bare close-packed faces of TiN, TaN and WC, changing the compound"], "definition": "The energy of the slab with one adsorbate, less those of the relaxed clean slab and the free adsorbate, so that a negative one means binding. It has no zero-point, thermal or spin–orbit term.", "slab": "The slab was cut from the bulk crystal, with 7 atomic layers, and Ta outermost on both sides. The lowest 3 are held at the bulk's places. Its cell has 48 Ta and 36 N, and one adsorbate on one side, which is 1.12 per nm².", "structures": "A value beyond DFT is from single points in our DFT code on r²SCAN+rVV10's lattice and structures, and not at its own minimum. The structure with the adsorbate is the lowest found in which it stays whole, from poses that learned potentials proposed. Its O is bonded to 3 Ta of the surface, in a hollow with an atom of the next layer beneath it.", "methods": {"RPA": "Exact exchange and the RPA's correlation on PBEsol's orbitals, with PAW, cutoffs of 570 eV for the orbitals and 200 eV for the response, and our DFT code's own corrections for that cutoff and for the mesh. It takes the whole slab, without spin, in a cell 24 Å high, with a shifted 2×2 mesh, and the free adsorbate in a box, spin-polarised, with 1 unpaired electron. The slab has Fermi–Dirac smearing of 0.1 eV.", "the functionals": "Plane-wave PAW DFT in our DFT code, with a dipole correction and Gaussian smearing of 0.2 eV, extrapolated to none. r²SCAN+rVV10 relaxed the slabs at a cutoff of 570 eV with a shifted 2×2 mesh, and their energies are single points with a shifted 3×3 mesh. rev-vdW-DF2, vdW-DF2 and RPBE each relaxed the lowest structure and its references again, with no search of its own (so a looser form may be lower in it) and with the slab scaled to its own lattice, at 510 eV (570 for vdW-DF2). VASP 6.6.1 repeated the main single points at 600 eV, from two starts of the spins and with a free moment. Its slabs had real-space projectors, and each of their starts began with a rough run in RPBE. The free adsorbate is in a box, at Γ with 0.01 eV of smearing. Our DFT code's cutoffs are the middle of a smooth edge, and its single points have its search for lower electronic states. The slab's runs have no spin, and that with the adsorbate was tested for a magnetic state."}, "known_errors": {"beyond DFT": "This sort of face and adsorbate is unchecked against measurements. In tests of convergence alone, a finer mesh or a higher response cutoff moved the RPA by 0.01 eV (1%) on average.", "the functionals": "Against 5 measured energies of small molecules on RuO₂, IrO₂ and TiN, r²SCAN+rVV10 failed our check. It missed them by 0.47 eV on average (41% of their mean), mostly binding too strongly. The other methods' errors in the energies were 31% in rev-vdW-DF2, 17% in vdW-DF2 and 36% in RPBE. Against the RPA on its own structures, on Cu, Ru, Mo and TiN, r²SCAN+rVV10 bound molecules more strongly by 0.42 eV on average (44%, in 38 cases), and atoms and radicals by 0.45 eV (12%, in 17). rev-vdW-DF2 did so by 21% and 13%. In 70 random cases, two searches that were at least as thorough as this one differed by over 0.05 eV in five (by up to 1.2 eV, or about 50%), and in a sixth only one of them found a minimum with the molecule whole. So a lower structure is missed in a few per cent or more. In 25 cases, 1.3 to 2 times the area moved the energy by 0.02 eV on average (1%), and 0.19 at most. On ten metallic faces two more held layers moved CO's and O's energies by 0.06 eV on average (2%), and by 0.13 at most."}, "notes": ["θ-TaN has the structure of WC, and isn't the usual hexagonal phase, ε. Barrier films are mostly cubic or amorphous.", "The energies here count from a higher, metastable form.", "In r²SCAN+rVV10 the search also met a lower product of a reaction, so the whole adsorbate is at best metastable."], "adsorption_energy_eV": {"RPA": -5.22, "r²SCAN+rVV10": -5.7, "rev-vdW-DF2": -5.57, "vdW-DF2": -5.11, "RPBE": -4.87}, "agreement": "All the methods agree on the sign.", "structure": {"about": "In Å, from the slab's nearest atom, with z along the outward normal.", "cell_ang": [[10.15, 0.0, 0.0], [-5.075, 8.79, 0.0], [0.0, 0.0, 26.0]], "adsorbate": ["O 0.85 1.48 1.32", "H 0.85 1.48 2.29"], "nearest_atoms_of_the_slab": ["Ta 0.00 0.00 0.00", "Ta 0.00 3.00 0.00", "Ta 2.60 1.50 0.00", "N 0.86 1.50 -1.43", "Ta 2.57 -1.46 0.00", "Ta -2.55 1.50 0.00", "Ta 2.57 4.45 0.00", "N 0.86 -1.44 -1.46", "N -1.68 0.03 -1.46", "N 3.41 0.04 -1.46"]}, "run_times": ["the RPA on PBEsol's orbitals, in our DFT code, 2 runs (84 to 86 atoms): 166 to 174 s each on one H100.", "the RPA on PBEsol's orbitals, for the free adsorbate, in our DFT code (2 atoms): 11 s on one H200."]}